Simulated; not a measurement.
{"material": "amorphous SiO₂/largely crystalline HfO₂ with an oxide layer of 75% Sr and 25% Pr", "family": "dipole layers between amorphous silica and largely crystalline hafnia", "design": {"dopant": "Sr", "codopant": "Pr", "share": 25}, "added_cations_1e14_per_cm2": {"Pr": 1.81, "Sr": 5.44}, "method": "Learned potentials made this structure. NEP89 quenched the two films, and PET-MAD relaxed them, and then, with every mass set to 25 u, melted the middle of the stack at 5000 K, held it at 3200 K for 4.5 ps, cooled it to 1400 K in 9 ps and then to 100 K, and relaxed it. r²SCAN in our DFT code at 500 eV (PAW, Γ point, dipole correction) then relaxed it for up to 12 steps, towards 0.12 eV/Å. Atoms tagged 0 stayed where the potentials put them, and those tagged 2 moved as one body. The undoped stacks' and crystalline oxides' values were calculated beforehand in our DFT code, with the same PAW files. A threshold shift is the vacuum step of a blank, which is the same stack with a layer of HfO₂, less this stack's. The learned potential is poor for open 4f shells, so it melted La in place of Pr, and only the DFT relaxation tells the two apart. There Pr is trivalent, with its 4f electrons held in the core, so their levels are left out of the gap.", "check_against_measurements": "This method missed its check: for six elements, differences between mean shifts were 0.32 V off, where 0.25 was allowed and predicting no change gives 0.44. That supports a large change's direction, and not its size. The other quantities are unchecked. No measured shift was compared for Pr. Measured with Sr alone, in other stacks: the most negative of five caps of unknown dose (Kirsch et al., Applied Physics Letters, 2008), whose shifts were 0.25 to 0.6 V in size (Sivasubramani et al., VLSI Symposium 2007).", "limits": "There is no silicon channel, gate metal or fixed charge, and the layer was put at the interface by hand. The potentials have no explicit long-range electrostatics. PET-MAD's energies favour large dipoles more than r²SCAN's do, so it probably exaggerates differences between layers. The slab's free faces can set its gap. The melt's height is fixed by an assumed volume for each oxide, which the added thickness mostly repeats.", "note": "This is one small glass. Its step scatters from glass to glass by 0.6 to 1.2 V, depending on the layer, so only the mean of many is a prediction. A state's shares are as our DFT code divides it among the atoms, and another division would give other shares.", "caution": "Some of these results are doubtful; see the notes after them.", "zero_of_the_shifts": "The blank only adds HfO₂ to HfO₂, which should shift nothing, yet its vacuum step lies 0.26 ± 0.05 V from that of the stack with no layer, for an unknown cause. So the zero of these shifts is unsure by about that much, and those from the blank were mostly more negative than the measured ones.", "threshold_shift_of_all_cells_V": {"mean": -0.888, "standard_error": 0.077, "cells": 127, "mean_from_the_stack_with_no_layer": -0.621}, "r2SCAN": {"vacuum_step_hafnia_less_silica_eV": -0.023, "slab_gap_eV": 3.731, "highest_filled_state_shares": {"O": 0.96, "Si": 0.0, "Hf": 0.04, "Sr": 0.0, "Pr": 0.0}, "lowest_empty_state_shares": {"O": 0.66, "Si": 0.2, "Hf": 0.02, "Sr": 0.11, "Pr": 0.02}, "threshold_shift_V": -1.395, "largest_force_left_eV_per_angstrom": 0.02, "dopants": {"Pr": {"effective_coordination_number": 4.86, "oxygen_bond_angstrom": 2.386, "share_of_its_oxygens_on_Si": 0.73, "share_of_its_oxygens_on_Hf": 0.45}, "Sr": {"effective_coordination_number": 5.45, "oxygen_bond_angstrom": 2.565, "share_of_its_oxygens_on_Si": 0.66, "share_of_its_oxygens_on_Hf": 0.48}}, "Si_O_Si_bridges": 40, "oxygens_on_one_Si": 17, "O_O_bonds": 0}, "structure_from_the_learned_potentials": {"cell_angstrom": [10.5, 10.5, 29.0], "elements": "O O O O O O Si O O O O O Si Si O O Si O O Si O O Si Si O O O Si O Si Si O O O O O Si O O O Si O O Si Si Si O Si Si Si Si Si O O Si Si O O O O O Si O O Si O O O O O O O Hf O Hf Hf O Hf Hf Hf O Hf O O O O O O O Hf Hf O Hf Hf O O O O Hf O O O Hf O O O O Hf O O O O O Hf O O O Hf Hf Hf O Hf O O O Hf Hf O O O O O O O O O O Hf Hf O O O Hf O O Sr Sr Sr O Sr Sr O O O O O Sr O Pr Pr O", "tags": "11011101000011110100001111110101011001101010001011111001111110011000000121112121222212212121211121221121211211122111211112222122112212222121112211111111111111111", "positions_angstrom": [[8.652, 3.69, 11.303], [1.72, 5.784, 17.054], [5.738, 10.232, 6.202], [5.982, 6.815, 14.239], [4.063, 1.791, 10.336], [5.092, 10.013, 10.381], [6.43, 6.566, 7.43], [1.929, 4.07, 14.844], [1.25, 0.537, 7.315], [0.655, 1.933, 5.195], [3.642, 8.702, 6.64], [6.142, 5.999, 8.952], [6.498, 1.95, 13.052], [4.653, 5.961, 9.724], [10.044, 1.33, 8.97], [4.602, 8.959, 15.04], [0.728, 7.141, 7.831], [1.928, 2.397, 9.487], [9.621, 7.134, 5.284], [8.644, 1.46, 8.169], [10.139, 5.967, 7.588], [3.02, 0.403, 5.522], [3.166, 3.196, 10.279], [0.076, 8.358, 12.987], [3.389, 6.883, 13.904], [8.47, 1.012, 11.095], [10.087, 9.52, 10.292], [0.93, 2.976, 14.147], [0.461, 9.756, 5.089], [4.739, 7.811, 13.9], [0.999, 1.764, 8.352], [3.824, 4.508, 9.423], [2.16, 6.698, 7.179], [1.08, 7.592, 9.396], [6.414, 2.568, 11.535], [4.944, 6.432, 6.716], [1.363, 0.512, 5.698], [7.7, 2.457, 9.081], [9.592, 9.727, 12.794], [7.773, 0.113, 7.943], [3.836, 0.312, 9.686], [8.379, 9.39, 5.773], [5.498, 2.531, 14.167], [7.14, 9.61, 6.83], [4.124, 10.233, 6.579], [3.674, 7.267, 7.351], [6.103, 0.365, 12.841], [10.28, 2.947, 6.179], [1.148, 8.956, 10.318], [8.918, 9.993, 11.323], [2.012, 5.829, 18.703], [7.802, 2.449, 10.68], [10.473, 3.71, 13.02], [0.056, 8.493, 7.236], [9.87, 8.713, 5.783], [5.941, 9.686, 11.706], [1.356, 8.495, 11.882], [0.646, 8.561, 14.469], [4.906, 6.089, 11.277], [1.543, 1.548, 13.802], [5.143, 8.534, 12.479], [9.252, 5.818, 6.232], [8.962, 2.128, 6.717], [7.472, 9.15, 11.312], [8.828, 3.641, 12.959], [9.746, 4.379, 5.588], [3.961, 7.389, 8.946], [6.796, 8.162, 7.493], [7.65, 5.815, 6.638], [4.055, 0.388, 8.073], [0.745, 3.134, 7.495], [2.371, 10.008, 9.957], [5.21, 6.652, 22.38], [8.654, 6.979, 20.288], [5.217, 0.34, 18.743], [8.86, 5.736, 18.602], [5.209, 2.768, 23.854], [6.929, 8.251, 19.785], [3.459, 4.064, 23.484], [1.93, 0.498, 18.259], [1.71, 2.768, 23.856], [6.961, 9.315, 23.481], [10.46, 0.285, 22.095], [6.959, 2.814, 21.899], [8.098, 2.191, 13.5], [5.212, 8.02, 23.852], [5.209, 10.46, 23.906], [1.954, 0.023, 16.303], [3.457, 2.813, 21.899], [0.626, 4.088, 16.786], [3.46, 9.314, 23.481], [8.582, 9.504, 19.81], [6.957, 4.064, 23.484], [10.36, 2.848, 19.628], [5.208, 9.412, 20.187], [1.735, 1.82, 20.217], [3.46, 0.286, 22.092], [6.718, 9.613, 18.133], [8.707, 6.65, 22.382], [10.463, 8.065, 21.895], [10.054, 7.422, 18.167], [8.833, 4.214, 20.036], [10.46, 9.312, 23.483], [1.728, 6.828, 20.052], [3.461, 5.537, 22.095], [4.979, 4.995, 16.566], [5.209, 1.606, 20.323], [1.709, 6.65, 22.379], [6.718, 1.699, 18.194], [0.51, 4.8, 18.919], [9.181, 2.429, 17.99], [8.71, 8.019, 23.853], [8.709, 10.461, 23.911], [7.146, 3.063, 19.718], [1.204, 2.49, 17.882], [1.752, 9.444, 19.781], [10.46, 2.812, 21.902], [8.473, 0.454, 18.257], [10.363, 8.553, 19.707], [3.587, 2.897, 19.82], [7.115, 4.511, 18.239], [5.211, 1.401, 22.381], [3.461, 8.063, 21.897], [1.709, 5.21, 23.907], [5.209, 5.21, 23.908], [5.271, 5.55, 18.497], [1.709, 1.4, 22.383], [8.711, 2.77, 23.856], [9.376, 5.012, 16.754], [5.33, 4.05, 19.878], [8.706, 5.21, 23.91], [6.958, 5.536, 22.094], [3.111, 4.656, 19.038], [6.963, 8.065, 21.896], [1.709, 8.019, 23.85], [6.962, 0.288, 22.094], [1.71, 10.46, 23.909], [3.483, 8.313, 19.774], [10.458, 4.064, 23.486], [3.465, 6.948, 18.278], [5.233, 6.866, 20.211], [8.706, 1.608, 20.259], [8.711, 1.402, 22.385], [10.457, 5.536, 22.096], [6.95, 6.953, 18.178], [7.714, 3.338, 16.145], [7.026, 8.333, 16.122], [1.693, 5.795, 12.223], [10.457, 10.366, 18.27], [2.446, 7.986, 16.159], [7.297, 6.432, 12.086], [8.413, 10.451, 16.285], [10.316, 2.736, 15.35], [7.963, 4.732, 13.7], [9.816, 7.027, 12.575], [3.644, 9.656, 18.149], [3.661, 0.705, 14.633], [2.756, 3.759, 11.709], [10.403, 0.238, 15.265], [4.44, 4.779, 14.51], [3.73, 1.705, 18.206]]}, "structure_after_r2SCAN": {"cell_angstrom": [10.5, 10.5, 29.0], "elements": "O O O O O O Si O O O O O Si Si O O Si O O Si O O Si Si O O O Si O Si Si O O O O O Si O O O Si O O Si Si Si O Si Si Si Si Si O O Si Si O O O O O Si O O Si O O O O O O O Hf O Hf Hf O Hf Hf Hf O Hf O O O O O O O Hf Hf O Hf Hf O O O O Hf O O O Hf O O O O Hf O O O O O Hf O O O Hf Hf Hf O Hf O O O Hf Hf O O O O O O O O O O Hf Hf O O O Hf O O Sr Sr Sr O Sr Sr O O O O O Sr O Pr Pr O", "tags": "11011101000011110100001111110101011001101010001011111001111110011000000121112121222212212121211121221121211211122111211112222122112212222121112211111111111111111", "positions_angstrom": [[8.656, 3.652, 11.189], [1.852, 5.586, 16.782], [5.738, 10.232, 6.202], [6.004, 6.668, 14.028], [4.068, 1.782, 10.311], [5.12, 10.008, 10.314], [6.43, 6.566, 7.43], [2.034, 3.944, 14.566], [1.25, 0.537, 7.315], [0.655, 1.933, 5.195], [3.642, 8.702, 6.64], [6.142, 5.999, 8.952], [6.553, 1.875, 12.951], [4.644, 5.935, 9.712], [10.044, 1.348, 8.965], [4.696, 8.831, 14.905], [0.728, 7.141, 7.831], [1.935, 2.39, 9.476], [9.621, 7.134, 5.284], [8.644, 1.46, 8.169], [10.139, 5.967, 7.588], [3.02, 0.403, 5.522], [3.182, 3.187, 10.254], [0.029, 8.302, 12.892], [3.406, 6.803, 13.765], [8.436, 0.963, 10.972], [10.109, 9.52, 10.218], [1.07, 2.811, 13.871], [0.461, 9.756, 5.089], [4.776, 7.7, 13.75], [0.999, 1.764, 8.352], [3.819, 4.492, 9.371], [2.16, 6.698, 7.179], [1.081, 7.573, 9.38], [6.403, 2.532, 11.458], [4.944, 6.432, 6.716], [1.363, 0.512, 5.698], [7.669, 2.471, 9.009], [9.574, 9.692, 12.716], [7.773, 0.113, 7.943], [3.843, 0.3, 9.679], [8.379, 9.39, 5.773], [5.577, 2.47, 14.069], [7.14, 9.61, 6.83], [4.124, 10.233, 6.579], [3.674, 7.267, 7.351], [6.164, 0.292, 12.75], [10.28, 2.947, 6.179], [1.158, 8.944, 10.292], [8.917, 9.958, 11.235], [2.156, 5.642, 18.428], [7.783, 2.421, 10.603], [10.566, 3.552, 12.775], [0.056, 8.493, 7.236], [9.87, 8.713, 5.783], [5.974, 9.619, 11.616], [1.344, 8.474, 11.843], [0.576, 8.409, 14.381], [4.925, 5.996, 11.258], [1.7, 1.384, 13.563], [5.158, 8.46, 12.34], [9.252, 5.818, 6.232], [8.962, 2.128, 6.717], [7.495, 9.086, 11.194], [8.921, 3.554, 12.835], [9.746, 4.379, 5.588], [3.961, 7.389, 8.946], [6.796, 8.162, 7.493], [7.65, 5.815, 6.638], [4.055, 0.388, 8.073], [0.745, 3.134, 7.495], [2.383, 9.995, 9.937], [5.352, 6.455, 22.109], [8.806, 6.804, 20.013], [5.356, 0.149, 18.491], [9.01, 5.553, 18.349], [5.351, 2.571, 23.582], [7.07, 8.068, 19.52], [3.601, 3.867, 23.212], [2.063, 0.311, 18.056], [1.852, 2.572, 23.584], [7.103, 9.118, 23.21], [10.602, 0.089, 21.824], [7.102, 2.618, 21.628], [8.155, 2.12, 13.351], [5.354, 7.824, 23.58], [5.351, 10.264, 23.634], [2.087, -0.152, 16.096], [3.6, 2.617, 21.627], [0.732, 3.904, 16.532], [3.602, 9.118, 23.21], [8.718, 9.327, 19.553], [7.099, 3.868, 23.212], [10.497, 2.669, 19.365], [5.352, 9.226, 19.934], [1.881, 1.619, 19.942], [3.602, 0.09, 21.82], [6.858, 9.431, 17.879], [8.85, 6.454, 22.11], [10.605, 7.868, 21.623], [10.219, 7.249, 17.901], [8.984, 4.031, 19.787], [10.602, 9.115, 23.211], [1.866, 6.628, 19.779], [3.603, 5.34, 21.823], [5.125, 4.773, 16.338], [5.336, 1.417, 20.055], [1.851, 6.454, 22.108], [6.854, 1.532, 17.952], [0.643, 4.615, 18.649], [9.337, 2.264, 17.712], [8.852, 7.823, 23.581], [8.851, 10.264, 23.639], [7.286, 2.887, 19.479], [1.352, 2.303, 17.61], [1.877, 9.25, 19.536], [10.603, 2.615, 21.63], [8.6, 0.277, 18.009], [10.489, 8.364, 19.455], [3.728, 2.712, 19.547], [7.263, 4.346, 18.024], [5.353, 1.204, 22.109], [3.603, 7.867, 21.625], [1.851, 5.013, 23.635], [5.351, 5.014, 23.636], [5.413, 5.362, 18.239], [1.852, 1.204, 22.111], [8.853, 2.573, 23.584], [9.5, 4.845, 16.495], [5.458, 3.856, 19.606], [8.848, 5.014, 23.638], [7.1, 5.34, 21.822], [3.242, 4.466, 18.778], [7.105, 7.868, 21.624], [1.851, 7.822, 23.579], [7.104, 0.092, 21.822], [1.853, 10.263, 23.637], [3.625, 8.12, 19.517], [10.601, 3.868, 23.214], [3.592, 6.759, 18.01], [5.37, 6.683, 19.934], [8.848, 1.427, 19.98], [8.854, 1.205, 22.113], [10.599, 5.34, 21.824], [7.097, 6.78, 17.906], [7.761, 3.208, 15.95], [7.184, 8.171, 15.87], [1.633, 5.74, 12.253], [10.585, 10.196, 17.98], [2.48, 7.844, 15.987], [7.359, 6.303, 11.948], [8.497, 10.32, 16.037], [10.45, 2.572, 15.071], [8.12, 4.668, 13.603], [9.782, 6.992, 12.399], [3.772, 9.47, 17.919], [3.798, 0.619, 14.624], [2.798, 3.755, 11.684], [10.539, 0.139, 15.141], [4.477, 4.664, 14.271], [3.875, 1.516, 17.922]]}, "notes_on_the_results": {"known_limit": "Where our DFT code holds a lanthanide's 4f shell in the core, it uses pslibrary's PAW files with an added f projector. That projector was set by agreement with VASP, so a repeat in VASP isn't wholly independent. "}, "run_times": ["melt and quench of 2 cells with the learned potential PET-MAD, 64 runs (161 atoms): 2,069 to 5,123 s each on 4 vCPUs (AMD EPYC, Intel Xeon).", "r²SCAN relaxation in our DFT code, 127 runs (161 atoms): 134 to 1,292 s each on 16 vCPUs (AMD EPYC, Intel Xeon).", "HSE06 single point in our DFT code, 4 runs (161 atoms): 418 to 782 s each on 16 vCPUs (AMD EPYC, Intel Xeon)."]}